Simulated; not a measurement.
{"formula": "AcMgSnBr", "space_group": "R-3m", "property": "band gap", "method": {"name": "HSE06, without phonons or spin–orbit coupling, but for the values that name the coupling", "program": "dft", "known_error": "In our tests on 150 semiconductors to which it gave 1 to 4 eV, HSE06 missed the measured gap by 0.3 eV on average, and was up to about 1 eV too narrow in ionic ones."}, "notes": ["The change that spin–orbit coupling makes to the gap is from HSE06 made self-consistent with it.", "In our tests on 16 gaps under 4 eV, HSE06 with the coupling was 0.2 eV narrower than measured on average, and it can be 1 eV narrower in an ionic crystal.", "Coordinates of k are in the reciprocal axes of the conventional cell."], "caution": "The crystal's structure or ground state is in some doubt; see the notes after the results.", "values": {"band_gap_eV": 1.01, "gap_type": "indirect", "valence_top_at": "Γ", "conduction_bottom_at": "zone-boundary point k = (0.5, 0, 0.5)", "least_direct_gap_eV": 1.4, "least_direct_gap_at": "zone-boundary point k = (0.5, 0, 0.5)", "band_gap_with_spin_orbit_eV": 0.89, "least_direct_gap_with_spin_orbit_eV": 1.37}, "structure": {"cell": {"a": 4.827, "c": 38.738}, "sites": [["Ac", "6c", 0, 0, 0.0965], ["Mg", "6c", 0, 0, 0.3078], ["Sn", "6c", 0, 0, 0.3834], ["Br", "6c", 0, 0, 0.1953]], "relaxed_in": "r²SCAN+rVV10", "starting_structure": "a calculated one from the Alexandria database"}, "ground_state": {"method": "r²SCAN+rVV10", "program": "dft", "energy_above_hull_meV_per_atom": 50, "band_gap_eV": 0.83, "band_gap_with_spin_orbit_eV": 0.73, "magnetic_order": "none"}, "notes_on_the_results": {"notes": ["The remaining notes are on the crystal's structure and ground state.", "The crystal's strongest bonds, judged by their lengths, formed layers before its relaxation, and now form a three-dimensional network."]}, "run_times": {"this_property": ["HSE06 single point with band energies (8 atoms, 100 k-points, bands at 2 k-points): 31 s on 32 vCPUs (Intel Xeon).", "HSE06 single point with band energies (8 atoms, 16 k-points, bands at 1 k-point): 12 s on 16 vCPUs (Intel Xeon).", "HSE06+SOC single point with band energies (8 atoms, 16 k-points, bands at 1 k-point): 5.2 min on 32 vCPUs (Intel Xeon).", "Together these used 3.1 vCPU-hours."]}}